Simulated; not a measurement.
{"formula": "CaMn5Cl12", "space_group": "C2/m", "property": "relaxed structure and formation energy", "method": {"name": "r²SCAN+U+rVV10 (U = 1.7 eV on Mn)", "program": "dft", "known_error": "On oxides and halides with a U in our tests, it missed measured formation enthalpies by 0.03 eV per atom and volumes by 2% on average. Its competing phases and elements may have used any of our builds. Put on one zero, their energies agreed within 0.13 meV per atom in nine of ten, but about one magnetic run in fifty ended in another state."}, "notes": ["A learned potential took the relaxation's first steps, and DFT finished it. No distortion of lower symmetry was looked for, except any that an order of spins or orbitals brings, so the crystal may be unstable against one.", "The hull is built from a list of measured and predicted phases of these elements, in the same method. Most of those were relaxed by a learned potential and then loosely by DFT, which in a few left the potential's cell as it was.", "The energies of the metals with a U, and of O₂, F₂ and Cl₂, each have a shift that is fitted to measured formation enthalpies.", "A label such as Mn1 counts that element's sites, in the structure's order.", "The formation energy is relative to fcc Ca, Mn's fitted energy and Cl₂'s fitted energy.", "Our list of phases has no other structure of this formula, so none was compared.", "In our tests on five chlorides and bromides, the gap in r²SCAN with a U was up to 1.5 eV too narrow.", "r²SCAN+U+rVV10 can choose the wrong magnetic order, or give one to a crystal that really has none."], "caution": "Some of these results are doubtful; see the notes after them.", "values": {"formation_energy_eV_per_atom": -1.806, "energy_above_hull_meV_per_atom": 12, "band_gap_eV": 4.01, "density_g_per_cm3": 2.9, "volume_Å3_per_atom": 23.55, "magnetic_order": "ferrimagnetic", "kind_of_order_is_decided_in_this_method": false, "net_moment_μB_per_formula_unit": 5.0, "dimensions_of_bonding": 2, "is_polar": false, "nearest_neighbours_Å": {"Mn–Cl": 2.54, "Ca–Cl": 2.7}, "neighbours": {"Ca": "6 Cl at 2.70 Å [CaCl₆ octahedron, angles 85 to 95°]", "Mn1, Mn2 and Mn3": "6 Cl at 2.54 to 2.57 Å [MnCl₆ octahedron, angles 85 to 94°]", "Cl1 and Cl3": "3 Mn at 2.55 to 2.57 Å", "Cl2 and Cl4": "2 Mn at 2.54 Å and 1 Ca at 2.70 Å"}, "shortest_distances_of_other_pairs_Å": {"Mn–Mn": 3.75, "Ca–Mn": 3.75}, "lowest_mixture_of_other_formulas": [{"formula": "MnCl2", "space_group": "R-3m", "share_of_atoms": 0.833, "formation_energy_eV_per_atom": -1.635, "structure_is_from": "the Materials Project"}, {"formula": "CaCl2", "space_group": "Pbca", "share_of_atoms": 0.167, "formation_energy_eV_per_atom": -2.734, "structure_is_by_analogy": true}], "energy_above_that_mixture_meV_per_atom": 12}, "structure": {"cell": {"a": 6.492, "b": 11.245, "c": 11.813, "beta": 100.55}, "sites": [["Ca", "2a", 0, 0, 0], ["Mn", "2d", 0, 0.5, 0.5], ["Mn", "4g", 0, 0.3334, 0], ["Mn", "4h", 0, 0.1666, 0.5], ["Cl", "4i", 0.1268, 0, 0.3816], ["Cl", "4i", 0.3124, 0, 0.8769], ["Cl", "8j", 0.1279, 0.3336, 0.3829], ["Cl", "8j", 0.2177, 0.1767, 0.1232]], "relaxed_in": "r²SCAN+U+rVV10 (U = 1.7 eV on Mn)", "before_relaxation": {"source": "a calculated one from the Alexandria database", "space_group": "C2/m", "cell": {"a": 6.529, "b": 11.323, "c": 13.07, "beta": 90.12}, "sites": [["Ca", "2a", 0, 0, 0], ["Mn", "2d", 0, 0.5, 0.5], ["Mn", "4g", 0, 0.3334, 0], ["Mn", "4h", 0, 0.1665, 0.5], ["Cl", "4i", 0.166, 0, 0.3956], ["Cl", "4i", 0.3557, 0, 0.8905], ["Cl", "8j", 0.1666, 0.3335, 0.3962], ["Cl", "8j", 0.1786, 0.178, 0.1094]]}}, "notes_on_the_results": {"notes": ["Through its 6 Cl, Ca shares edges with 6 Mn. Through their 6 Cl, Mn1 and Mn3 each share edges with 6 Mn. Through its 6 Cl, Mn2 shares edges with 3 Ca and 3 Mn.", "The strongest bonds, judged by their lengths, form layers, and the shortest contact between those is Cl–Cl at 3.67 Å.", "The CaCl₂ in the mixture lies 10 meV per atom below a measured form, which is in space group Pnnm (COD 1011280).", "The magnetic order is undecided, since the lowest states are too close to rank with confidence.", "Occupations of the d shells' natural orbitals, out of 1 for each spin, with U = 1.7 eV on Mn: Mn1, majority 1.00 × 5 and minority 0.09 × 2, 0.02 × 3; Mn2, majority 1.00 × 5 and minority 0.10 × 2, 0.02 × 3; Mn3, majority 1.00 × 5 and minority 0.09 × 2, 0.02 × 3.", "Whether the band gap is direct is left open, since the calculated cell is nearly 3 copies of a smaller one, whose bands it folds together."]}, "run_times": {"relaxation_and_ground_state": ["The learned potential PET-OMat, first guess at the structure, which DFT may not use (18 atoms): 8 s on 4 vCPUs (AMD EPYC).", "r²SCAN+U+rVV10 single point, 42 runs (spin-polarised): from 7 s (18 atoms, 24 k-points, light settings) to 53 s (36 atoms, 12 k-points, light settings) on 16 vCPUs, summing to 12 min.", "r²SCAN+U+rVV10 relaxation, 6 runs (spin-polarised): from 18 s (18 atoms, 24 k-points, 2 steps) to 67 s (36 atoms, 48 k-points, 2 steps) on 16 vCPUs (Intel Xeon), summing to 4.2 min.", "r²SCAN+U+rVV10 single point with band energies, 3 runs (18 atoms, 96 k-points, spin-polarised): from 36 s (bands at 81 k-points) to 97 s (bands at 77 k-points) on 16 vCPUs, summing to 3.2 min.", "Together these used 5.2 vCPU-hours."]}}